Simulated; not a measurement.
{"formula": "KIn5Se8", "space_group": "C2/m", "property": "orbital make-up of the electronic states", "method": {"name": "r²SCAN+rVV10, with Löwdin's projections of the states", "program": "our DFT code", "known_error": "In our tests on 61 crystals, our DFT code and VASP agreed within 0.05 eV on a centre and 1 point on a share nine times in ten, but another choice of orbitals often changes a share by 10 to 60% of itself, and typically moves a centre by 0.1 eV, or by 0.3 for an early metal's d and 0.7 for a metal's p."}, "notes": ["Our DFT code projects the states on free atoms' orbitals, made orthogonal by Löwdin's method, and our own script averages over energy, so counts and shares are approximate.", "A shell's centre is the mean energy of the middle 80% of its filled states, over all its element's atoms, and its marks are the means around their 10% and 90% points. Its count includes its share of the bonds, so a formally empty shell has one too.", "Energies are from the valence-band top, and states are counted down to −17 eV. A shell may have gaps between its marks, so its centre is a mean and needn't be a level. Weight in a distant band can pull a mark far out, and the centre too.", "The shares of the highest filled and the lowest empty state are means over any states that are degenerate with them. Those within 0.3 eV can differ, since a flatter band nearby can outweigh that state.", "The rest of the states lies in shells that aren't named, such as most elements' outer s, or in no orbital, as between the atoms. Most metals' empty p shells aren't projected on, so their neighbours' counts and shares take in part of that weight.", "These states are calculated without spin–orbit coupling, which would split In 5p and Se 4p.", "The remaining notes are on the crystal's structure and ground state.", "The gap in r²SCAN+rVV10 is typically 20 to 30% too narrow, by our tests."], "values": {"filled_shells": {"K 3p": {"electrons_per_atom": 6.0, "centre_eV": -13.81, "lower_mark_eV": -13.9, "upper_mark_eV": -13.7}, "In 5s": {"electrons_per_atom": 1.0, "centre_eV": -5.59, "lower_mark_eV": -11.3, "upper_mark_eV": -3.3}, "In 5p": {"electrons_per_atom": 1.6, "centre_eV": null, "lower_mark_eV": null, "upper_mark_eV": -1.4}, "Se 4p": {"electrons_per_atom": 4.6, "centre_eV": -2.07, "lower_mark_eV": -4.9, "upper_mark_eV": -0.5}}, "shares_within_0.3_eV_of_the_valence_band_top_percent": {"Se 4p": 96, "In 5p": 2, "the rest": 2}, "shares_within_0.3_eV_of_the_conduction_band_bottom_percent": {"In 5s": 42, "Se 4p": 27, "In 5p": 7, "the rest": 24}, "shares_of_the_highest_filled_state_percent": {"Se 4p": 97, "the rest": 2}, "shares_of_the_lowest_empty_state_percent": {"In 5s": 44, "Se 4p": 19, "In 5p": 6, "the rest": 31}}, "structure": {"cell": {"a": 19.855, "b": 4.017, "c": 9.7, "beta": 101.99}, "sites": [["K", "2a", 0, 0, 0], ["In", "2d", 0, 0.5, 0.5], ["In", "4i", 0.1389, 0, 0.3934], ["In", "4i", 0.2187, 0, 0.8392], ["Se", "4i", 0.0874, 0, 0.6206], ["Se", "4i", 0.2597, 0, 0.3447], ["Se", "4i", 0.3384, 0, 0.0294], ["Se", "4i", 0.4372, 0, 0.7301]], "relaxed_in": "r²SCAN+rVV10", "starting_structure": "a calculated one, made by putting other elements into a structure from the Materials Project or the Crystallography Open Database and relaxing it with the learned potential PET-OMat"}, "ground_state": {"method": "r²SCAN+rVV10", "program": "our DFT code", "energy_above_hull_meV_per_atom": 0, "magnetic_order": "none"}, "notes_on_the_results": {"notes": ["Part of In 5p lies far down, among the s bands, which pull its lower mark down to −12.7 eV, and can pull its centre too, which comes out at −5.29 eV, so neither is given as a value.", "The highest energy at which K 3p holds most of the states is −13.72 eV, and the next band begins 0.05 eV above that."]}, "run_times": {"this_property": ["Our DFT code, r²SCAN+rVV10 single point with density of states (14 atoms, 147 k-points, 1,176-point k-mesh for the density of states): 44 s on 16 vCPUs (AMD EPYC)."]}}